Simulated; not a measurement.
{"formula": "SrTe", "space_group": "Fm-3m", "property": "point defect", "of": {"defect": "F on Te's site"}, "method": {"name": "HSE06 supercell at one k-point, with the atoms held where r²SCAN+rVV10 left them after a search in PBEsol, and corrected for its size", "program": "VASP 6.6.1, with our DFT code for the band gap and the permittivities, and pydefect 0.10.1 for the correction", "known_error": "Twenty donors' levels were 0.13 eV from measured ones on average, but the eight deeper than 0.1 eV were 0.3 off and the worst 1.2."}, "notes": ["Charges from +1 to −1 were calculated, in a supercell of 54 atoms whose images lie 14.1 Å apart. There, at one mean-value k-point, away from Γ, VASP relaxed 13 defect structures with PBEsol, and then, with r²SCAN+rVV10, the best at each charge that the defect held. A relaxation stops, often at its first step in the second functional, once it is predicted to gain under 4 meV more in the first or 8 meV in the second, and that gain is counted. One that runs out of steps may have up to 50 meV left. The size correction (after Kumagai and Oba) uses a static permittivity of 10.2.", "Only the nearest neighbours are listed, so longer bonds may be left out.", "The remaining notes are on the crystal's structure and ground state.", "The gap in r²SCAN+rVV10 is typically 20 to 30% too narrow, by our tests.", "With spin–orbit coupling a gap in r²SCAN+rVV10 is usually too narrow, so it needn't be nearer the real one than the gap without."], "caution": "Some of these results are doubtful; see the notes after them.", "structure": {"cell": {"a": 6.666}, "sites": [["Sr", "4a", 0, 0, 0], ["Te", "4b", 0.5, 0.5, 0.5]], "relaxed_in": "r²SCAN+rVV10", "starting_structure": "a calculated one from the Materials Project"}, "values": {"host_band_gap_eV": 2.45, "stable_charges": [1, 0], "transition_levels": [{"charges": "+1/0", "above_valence_band_eV": null, "below_conduction_band_eV": null}]}, "ground_state": {"method": "r²SCAN+rVV10", "program": "our DFT code", "energy_above_hull_meV_per_atom": 0, "magnetic_order": "none"}, "notes_on_the_results": {"notes": ["VASP then ran HSE06 on three of the defect's structures and on the perfect cell, with the atoms held. Those are the states that were stable in r²SCAN or might become so, and the hybrid hasn't tested any other charge. The valence-band top is the perfect cell's highest level, moved by r²SCAN's step from its k-point to the true top, and the gap of 2.4 eV is HSE06's by our DFT code. These values leave out spin–orbit coupling, which narrows the ground state's gap by 0.27 eV.", "A carrier that is widely spread in r²SCAN isn't shown to be localised in the hybrid. In so small a cell its exchange with itself and the size correction then make its level too deep, so that isn't settled.", "As the Fermi level rises through the gap, the defect's charge goes from +1 to 0. (+1/0) isn't settled, and came out 2.22 eV above the valence-band top and 0.23 eV below the conduction-band bottom. No negative state was found to be stable in the gap (though the crossing (0/−1) lies only 0.43 eV inside the conduction band).", "Counting from the valence-band top, the study from r²SCAN+rVV10's energies, in the same gap, has (+1/0) not settled.", "At a charge of +1, it has 3 Sr at 2.57 Å, where Te had 6 Sr at 3.33 Å (of which 3 Sr are now 4.43 Å away), and lies 1.2 Å off the site. At a charge of 0, with one unpaired electron and 61% of the atoms' spin on three Sr and one F, it has 3 Sr at 2.47 Å, where Te had 6 Sr at 3.33 Å (of which 3 Sr are now 4.51 Å away), and lies 1.6 Å off the site.", "At a charge of 0 the structure wasn't relaxed in the hybrid, and may spread the electron too far in so polar a crystal, so its level may be deeper.", "HSE06 often makes so wide a gap too narrow, by a few tenths of an eV or, in the widest, by over 2 eV, so levels may lie further from one edge or both than is given, and one just inside the true gap may be missed."]}, "run_times": {"this_property": ["Our DFT code, r²SCAN single point, 2 runs (2 atoms): 5 s (8×8×8 k-mesh) and 6 s (5×5×5 k-mesh) on 4 vCPUs (AMD EPYC).", "Our DFT code, r²SCAN single point with band energies, 4 runs (2 atoms): from 4 s (5×5×5 k-mesh, bands at 6 k-points) to 6 s (5×5×5 k-mesh, bands at 12 k-points) on 4 vCPUs (AMD EPYC), summing to 21 s.", "Our DFT code, HSE06 single point with band energies (2 atoms, 5×5×5 k-mesh, bands at 1 k-point): 5 s on 16 vCPUs (AMD EPYC).", "Our DFT code, r²SCAN DFPT Γ-point phonons, permittivity and Born charges with their ground state (2 atoms, 6×6×6 k-mesh, further k-points of its own for the field's response): 11 s on 4 vCPUs (AMD EPYC).", "pydefect, finite-size charge corrections, 17 runs: 2 to 3 s each on 4 vCPUs, summing to 41 s.", "Its runs, timed or not, include those on the perfect crystal, and the semilocal search for the defect's structures."]}}